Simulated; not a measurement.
{"formula": "Y2PdSi", "space_group": "Amm2", "property": "electric field gradients and quadrupole couplings", "method": {"name": "r²SCAN", "program": "our DFT code", "known_error": "In our tests on 74 crystals, 83 quadrupole couplings of various elements lay typically 10% from the measured ones, and within 25% four times in five, though small ones can be far off."}, "notes": ["The gradients are for atoms at rest. Vzz is the tensor's principal value of largest size. A coupling is the size of eQVzz/h, for the isotope's tabulated quadrupole moment Q (Stone, IAEA, INDC(NDS)-0833, 2021). A site's number counts its element's sites in the structure's order.", "The gradient at Pd is what is left of large parts that cancel. In our repeats of gradients over 0.3 × 10²¹ V/m² that passed our other checks, our DFT code's and VASP's sizes differed by over a quarter at 3 of 36 sites of Pd and 12 of 55 of Pt."], "caution": "Some of these results are doubtful; see the notes after them.", "values": {"sites": {"Y1": {"Vzz_1e21_V_per_m2": 2.06, "asymmetry": 0.55}, "Y2": {"Vzz_1e21_V_per_m2": -1.82, "asymmetry": 0.82}, "Pd": {"Vzz_1e21_V_per_m2": 14.4, "asymmetry": 0.01, "Vzz_axis": "along b", "isotope": "105Pd", "quadrupole_coupling_size_MHz": 230, "highest_NQR_line_MHz": 69.0}, "Si": {"Vzz_1e21_V_per_m2": 0.79, "asymmetry": 0.58}}}, "structure": {"cell": {"a": 4.228, "b": 3.949, "c": 10.797}, "sites": [["Y", "2a", 0, 0, 0], ["Y", "2b", 0.5, 0, 0.2784], ["Pd", "2a", 0, 0, 0.7128], ["Si", "2b", 0.5, 0, 0.5612]], "relaxed_in": "r²SCAN", "starting_structure": "a calculated one from the Open Quantum Materials Database"}, "ground_state": {"method": "r²SCAN", "program": "our DFT code", "energy_above_hull_meV_per_atom": 13, "magnetic_order": "none"}, "notes_on_the_results": {"notes": ["By Löwdin's projections, Pd's d orbitals hold 9.28 electrons, and dxy + dx²−y² − (dxz + dyz)/2 − dz² is −0.03, with z along the axis of Vzz. These counts move charge from anions to cations, so they compare only between sites with like neighbours, and to about 0.03 electron. A positive imbalance makes Vzz more positive, but uneven p orbitals, which aren't counted, often outweigh it.", "At Y1, Y2 and Si, a coarser mesh of k-points may change the gradient by up to a quarter, or by 0.04 × 10²¹ V/m² where it is small.", "Where the asymmetry is near 1, Vzz's sign and axis say little."]}, "run_times": {"this_property": ["Our DFT code, r²SCAN single point with electric field gradients, 2 runs (4 atoms): 14 s (4,200 k-points) and 32 s (11,172 k-points) on 16 vCPUs (AMD EPYC).", "Our DFT code, r²SCAN single point (4 atoms, 2,352 k-points): 42 s on 4 vCPUs (AMD EPYC).", "Together these used 15 vCPU-minutes."]}}